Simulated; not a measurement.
{"formula": "V2CrCo", "space_group": "P4/mmm", "property": "magnetic ground state among collinear orders", "method": {"name": "r²SCAN", "program": "dft", "known_error": "On metals of V to Ni other than oxides and halides in our tests, it told rightly whether a magnet has a net moment or is an antiferromagnet in 82 of 96, made strong magnets' net moments 14% too large on average, and gave moments to 13 of 22 that have no magnetic order. Its competing phases and elements may have used any of our builds. Put on one zero, their energies agreed within 0.13 meV per atom in nine of ten, but about one magnetic run in fifty ended in another state."}, "notes": ["The moments are spins alone, and a site's is that within a sphere whose radius is about 0.4 of its atom's shortest bond.", "The polarisation is averaged over about 0.1 eV.", "Moments that are too large can reverse the polarisation's sign, as they do in iron.", "r²SCAN puts the magnetic metals Cr, Fe and Co too low in energy beside many of their compounds, so one that has been made can seem unstable, most of all where that element is among its competing phases.", "In our tests r²SCAN made most magnetic metals' net moments too large, a few by over half. A weak moment can be several times too large, and even a large one may not be real."], "caution": "Some of these results are doubtful; see the notes after them.", "structure": {"cell": {"a": 4.084, "c": 2.914}, "sites": [["V", "2e", 0, 0.5, 0.5], ["Cr", "1a", 0, 0, 0], ["Co", "1c", 0.5, 0.5, 0]], "relaxed_in": "r²SCAN", "starting_structure": "a calculated one from the Alexandria database"}, "values": {"magnetic_order": "ferrimagnetic", "kind_of_order_is_decided_in_this_method": true, "net_moment_μB_per_formula_unit": 1.2, "magnetisation_T": 0.29, "site_moments_μB": {"V": 0.67, "Cr": -1.26, "Co": 1.2}, "spin_polarisation_at_fermi_level_percent": 75, "list_of_orders": [{"order": "the ground state's order (spins opposed in all of the Cr–V pairs at 2.51 Å, none of the Co–Co pairs at 2.91 Å and none at 4.08 Å)", "energy_meV_per_magnetic_atom": 0}, {"order": "spins opposed in all of the Co–Co pairs at 2.91 Å and all at 4.08 Å (no moment on V and no moment on Cr)", "energy_meV_per_magnetic_atom": 19.8}, {"order": "spins opposed in none of the Co–Co pairs at 2.91 Å and all at 4.08 Å (no moment on V and no moment on Cr)", "energy_meV_per_magnetic_atom": 24}]}, "ground_state": {"method": "r²SCAN", "program": "dft", "energy_above_hull_meV_per_atom": 42}, "notes_on_the_results": {"notes": ["By their coarse meshes of k-points, the list's energies can be several meV off.", "Spins are opposed in all of the Cr–V pairs at 2.51 Å and in all of the Co–Cr pairs at 2.89 Å.", "This is the lowest state found from 18 collinear starts. The list's distances and energies, per V or Cr or Co atom, are from rougher runs with fewer k-points, on the structure relaxed from parallel spins. Some spins of a parallel start turned over by themselves, so there is no relaxed parallel state to compare with. The list leaves out further states, from +28 up."]}}